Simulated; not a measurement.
{"formula": "Al4SnS7", "space_group": "Pmn2_1", "property": "elastic stiffness", "method": {"name": "r²SCAN, from the stresses under strains of about 1% with the atoms relaxed, at 0 K", "program": "dft", "known_error": "In our tests of r²SCAN on semiconductors and insulators without moments, the bulk modulus was typically 6% from the measured one (167 crystals), and the shear modulus 4%, mostly too high (57)."}, "notes": ["The constants are the independent ones, in Voigt's notation, with x along a and y in the plane of a and b.", "The first three moduli are a polycrystal's, as Hill's means of Reuss's and Voigt's bounds, and they give the sound speeds and the Debye temperature. The hydrostatic bulk modulus is a single crystal's, in the limit of zero pressure. The minimum conductivity is Cahill's estimate of what vibrations alone would carry in the same solid fully disordered, at high temperature, and isn't the crystal's.", "An elastically stable crystal can still have unstable vibrations.", "The values leave out spin–orbit coupling.", "The remaining notes are on the crystal's structure and ground state.", "The crystal lies 8 meV per atom above another structure of this formula, one built by analogy with a form of Ga₄SnS₇, in space group Pc.", "The gap in r²SCAN is typically 20 to 30% too narrow, by our tests."], "structure": {"cell": {"a": 14.981, "b": 6.389, "c": 5.983}, "sites": [["Al", "4b", 0.1231, 0.1596, 0], ["Al", "4b", 0.2465, 0.68, 0.0077], ["Sn", "2a", 0, 0.4821, 0.5304], ["S", "2a", 0, 0.3426, 0.1028], ["S", "4b", 0.1207, 0.1869, 0.6194], ["S", "4b", 0.1242, 0.8347, 0.1188], ["S", "4b", 0.2464, 0.338, 0.1242]], "relaxed_in": "r²SCAN", "starting_structure": "a calculated one from the Alexandria database"}, "values": {"bulk_modulus_GPa": 25.1, "shear_modulus_GPa": 19.5, "young_modulus_GPa": 46.5, "poisson_ratio": 0.19, "elastically_stable": true, "elastic_constants_GPa": {"C11": 53.8, "C12": 15.0, "C13": 7.4, "C22": 47.9, "C23": 4.5, "C33": 71.6, "C44": 15.7, "C55": 21.6, "C66": 15.0}, "density_g_per_cm3": 2.62, "hydrostatic_bulk_modulus_GPa": 24.9, "bulk_modulus_bounds_GPa": [24.9, 25.2], "shear_modulus_bounds_GPa": [18.9, 20.2], "universal_anisotropy_index": 0.37, "bulk_over_shear_modulus": 1.28, "young_moduli_along_x_y_z_GPa": [48.6, 43.6, 70.4], "linear_compressibilities_along_x_y_z_per_TPa": [12.6, 15.8, 11.7], "longitudinal_sound_speed_km_per_s": 4.42, "transverse_sound_speed_km_per_s": 2.73, "mean_sound_speed_km_per_s": 3.01, "debye_temperature_K": 312, "minimum_lattice_thermal_conductivity_W_per_m_K": 0.66}, "ground_state": {"method": "r²SCAN", "program": "dft", "energy_above_hull_meV_per_atom": 8, "magnetic_order": "none"}, "run_times": {"this_property": ["r²SCAN relaxation in a fixed cell for the elastic constants, 7 runs (24 atoms, 32 k-points): from 16 s (3 steps) to 28 s (6 steps) on 16 vCPUs (AMD EPYC), summing to 2.7 min."]}}